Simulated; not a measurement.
{"formula": "Li4Zn(NH2)6", "space_group": "C222_1", "property": "second-order optical susceptibility", "method": {"name": "r²SCAN perturbation theory to third order, for the electrons at low frequency with the ions held", "program": "The DFT code, with our own scripts for the figures over directions", "known_error": "In our tests on 17 crystals with gaps over 1.5 eV in r²SCAN, a main entry was typically 15% from the one measured with infrared light and at worst 3 times it, in NaNO₂, and small entries were far rougher."}, "notes": ["The response has local fields but no excitons, and keeps r²SCAN's own gap, which is about 3.4 eV on its k-mesh, though a mesh can miss the band edges.", "d is half of χ⁽²⁾, in Voigt's notation with x, y and z along a, b and c. Symmetry, and Kleinman's at low frequency, gives the entries that aren't listed, and all change sign in the inverted crystal.", "A powder's d is Kurtz and Perry's root mean square over orientations, which ignores phase matching. The largest d is a size, without its sign.", "Miller's ratio is the powder's d over the cube of the mean linear susceptibility.", "The groups that contain hydrogen are held in one orientation here. In a real crystal such groups often turn or are disordered, which can average their share of the effect away.", "The remaining notes are on the crystal's structure and ground state.", "The gap in r²SCAN is typically 20 to 30% too narrow, by our tests."], "values": {"powder_d_pm_per_V": 0.98, "largest_d_with_pump_and_harmonic_polarised_alike_pm_per_V": 1.34, "light_polarised_for_that_d": "at θ = 55° from z and φ = 45° from x", "d_pm_per_V": {"d14": 1.16}, "refractive_indices_for_light_polarised": {"along a": 1.622, "along b": 1.686, "along c": 1.623}, "miller_ratio_pm_per_V": 0.199}, "structure": {"cell": {"a": 4.896, "b": 15.46, "c": 9.91}, "sites": [["Li", "4a", 0.0034, 0, 0], ["Li", "4b", 0, 0.3418, 0.25], ["Li", "4b", 0, 0.8409, 0.25], ["Li", "4b", 0, 0.9978, 0.25], ["Zn", "4b", 0, 0.1699, 0.25], ["N", "8c", 0.2028, 0.0867, 0.3738], ["N", "8c", 0.2387, 0.0812, 0.8683], ["N", "8c", 0.2492, 0.2529, 0.148], ["H", "8c", 0.0745, 0.2814, 0.6365], ["H", "8c", 0.0862, 0.4533, 0.3835], ["H", "8c", 0.0981, 0.4205, 0.8466], ["H", "8c", 0.1783, 0.2584, 0.0518], ["H", "8c", 0.2181, 0.1185, 0.4636], ["H", "8c", 0.2323, 0.1198, 0.9519]], "relaxed_in": "r²SCAN", "starting_structure": "a calculated one from the Materials Project"}, "ground_state": {"method": "r²SCAN", "program": "dft", "energy_above_hull_meV_per_atom": 0, "magnetic_order": "none"}, "run_times": {"this_property": ["r²SCAN DFPT Raman tensors and χ⁽²⁾ with their ground state (46 atoms, 12 k-points, 96-point k-mesh for the density and further k-points of its own for the field's response): 98 s on 16 vCPUs (Intel Xeon)."]}}